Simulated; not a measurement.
{"formula": "KH4C2PO6", "space_group": "P2_1", "property": "refractive index and optical absorption", "method": {"name": "r²SCAN by independent particles, moved to HSE06's gap, without excitons, local fields, phonons or spin–orbit coupling", "program": "dft", "known_error": "In our tests on 54 crystals with direct gaps over 1.2 eV, it missed the refractive index measured below the gap by 3% on average, while Abbe numbers were about a quarter too high, and absorption near the edge was often only half the measured."}, "notes": ["The onsets share the error of HSE06's gap. In our tests on 19 crystals other than halides to which it gave over 6 eV, HSE06 missed the measured gap, mostly an edge of absorption, by 0.65 eV on average, and was usually too narrow.", "Coordinates of k are in the reciprocal axes of the conventional cell.", "The remaining notes are on the crystal's structure and ground state.", "The gap in r²SCAN is typically 20 to 30% too narrow, by our tests."], "values": {"refractive_index_at_long_wavelengths": 1.53, "electronic_permittivity": 2.34, "refractive_index_at_589_nm": 1.54, "refractive_index_at_589_nm_by_polarisation": {"at 15° from a": 1.51, "along b": 1.55, "at 26° from c": 1.56}, "birefringence_at_long_wavelengths": 0.049, "birefringence_at_589_nm": 0.05, "abbe_number": 77, "onset_of_direct_absorption_at_1_per_μm_eV": 7.16, "onset_above_band_gap_eV": 0.08, "onset_of_direct_absorption_at_10_per_μm_eV": 7.6, "direct_absorption_at_589_nm_per_μm": 0, "efficiency_of_an_ideal_solar_cell_0.5_μm_thick_by_direct_absorption_percent": 0.0}, "structure": {"cell": {"a": 7.89, "b": 4.591, "c": 8.589, "beta": 100.09}, "sites": [["K", "2a", 0.2136, 0, 0.0305], ["H", "2a", 0.0492, 0.3714, 0.7137], ["H", "2a", 0.2142, 0.2611, 0.4991], ["H", "2a", 0.3813, 0.3989, 0.4077], ["H", "2a", 0.4781, 0.1029, 0.792], ["C", "2a", 0.1343, 0.5863, 0.33], ["C", "2a", 0.2691, 0.4602, 0.4583], ["P", "2a", 0.3692, 0.5536, 0.7617], ["O", "2a", 0.0579, 0.8196, 0.3699], ["O", "2a", 0.1012, 0.4705, 0.199], ["O", "2a", 0.2129, 0.4367, 0.8205], ["O", "2a", 0.318, 0.6643, 0.583], ["O", "2a", 0.4549, 0.8095, 0.8524], ["O", "2a", 0.4941, 0.8078, 0.2454]], "relaxed_in": "r²SCAN", "starting_structure": "a measured one from the Crystallography Open Database"}, "ground_state": {"method": "r²SCAN", "program": "dft", "energy_above_hull_meV_per_atom": 101, "magnetic_order": "none"}, "notes_on_the_results": {"notes": ["Every transition is moved up by 1.33 eV, which makes the least direct gap 7.14 eV, as in HSE06. The band gap in HSE06 is 7.08 eV, and without phonons nothing is absorbed between the two.", "The transition across r²SCAN's least direct gap, at a point near k = (0.24, 0, −0.28), is forbidden or nearly so: its Kane energy 2|p|²/m is under 0.01 eV. The first transition at that point whose mean Kane energy is 1 eV or more lies 1.46 eV higher.", "The polarisations' onsets lie close together: their spread, from where one reaches 1 per μm to where all do, is 0.04 eV.", "Up to 14 eV, the mean ε₂, smoothed, has peaks of 0.37 at 7.6 eV, 1.8 at 8.4 eV, 2.2 at 11.1 eV and 2.4 at 13.3 eV."]}, "run_times": {"this_property": ["HSE06 single point with band energies (28 atoms, 16 k-points, bands at 1 k-point): 25 s on 16 vCPUs (AMD EPYC).", "r²SCAN single point with independent-particle optics, 2 runs (28 atoms, 54 k-points): 36 s (1 k-point for the optics, 52 empty bands) and 11 min (77 empty bands) on 4 vCPUs (AMD EPYC).", "Together these used 53 vCPU-minutes."]}}